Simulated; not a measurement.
{"formula": "K3NaCr2Cl9", "space_group": "P-3m1", "property": "band gap", "method": {"name": "HSE06, without phonons or spin–orbit coupling", "program": "dft", "known_error": "In our tests on 44 magnetic insulators of 3d metals, HSE06 missed the measured gap, mostly an edge of absorption, by 0.7 eV on average, and was usually too wide."}, "notes": ["HSE06 can hold up moments and open a false gap in a compound that is really a metal, as many with one d electron or a mixed valence are.", "The remaining notes are on the crystal's structure and ground state.", "r²SCAN+U+rVV10 can choose the wrong magnetic order, or give one to a crystal that really has none."], "caution": "The crystal's structure or ground state is in some doubt; see the notes after the results.", "structure": {"cell": {"a": 6.996, "c": 8.653}, "sites": [["K", "1a", 0, 0, 0], ["K", "2d", "1/3", "2/3", 0.3456], ["Na", "1b", 0, 0, 0.5], ["Cr", "2d", "1/3", "2/3", 0.8368], ["Cl", "3e", 0.5, 0, 0], ["Cl", "6i", 0.173, 0.827, 0.6823]], "relaxed_in": "r²SCAN+U+rVV10 (U = 1 eV on Cr)", "starting_structure": "a calculated one from the Alexandria database"}, "values": {"band_gap_eV": 0.51, "gap_type": "direct", "valence_top_at": "L", "conduction_bottom_at": "L", "least_direct_gap_eV": 0.51, "sizes_of_the_largest_moments_within_atomic_spheres_μB": {"Cr": 3.11}}, "ground_state": {"method": "r²SCAN+U+rVV10", "program": "dft", "energy_above_hull_meV_per_atom": 39, "band_gap_eV": 0.28, "magnetic_order": "ferromagnetic", "kind_of_order_is_decided_in_this_method": false}, "notes_on_the_results": {"notes": ["Both edges belong to the majority spin.", "The remaining notes are on the crystal's structure and ground state.", "The magnetic order is undecided, since the lowest states are too close to rank with confidence.", "In its magnetic order, a distortion strains the crystal by up to 1.1% and shifts atoms by up to 0.04 Å, which is averaged out in the structure that is given."]}, "run_times": {"this_property": ["HSE06 single point with band energies, 2 runs (15 atoms, 18 k-points, spin-polarised): 18 s (bands at 5 k-points) and 42 s (bands at 7 k-points) on 16 vCPUs.", "PBEsol+U single point (15 atoms, 9 k-points, spin-polarised): 7 s on 4 vCPUs (Intel Xeon).", "HSE06 single point (15 atoms, 18 k-points, spin-polarised): 29 s on 16 vCPUs (Intel Xeon).", "Together these used 24 vCPU-minutes."]}}